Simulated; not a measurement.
{"formula": "Ag7Ga5", "space_group": "C2/m", "property": "Bader charges", "method": {"name": "r²SCAN, with Bader's analysis of the density", "program": "our DFT code", "known_error": "In our tests on over 100 crystals, our DFT code's and VASP's mean charges of an element differed by 0.01 e in the median, and by about 0.3 e at most, in perchlorates, where our DFT code's match a calculation with all the electrons."}, "notes": ["Sites are numbered by element in the order of the structure's list, and are given only where an element's atoms differ by 0.05 e or more.", "A Bader charge is not an oxidation state: in a salt it's usually smaller, and in an alloy it also counts how the atoms share the space.", "Our own script averages the atoms' charges, and gives any maximum of the density on a bond between two like atoms of a non-metal or metalloid to those atoms.", "Electrons between the atoms, as in an electride, count as an atom's unless the density has a maximum there."], "values": {"mean_charges_e": {"Ag": -0.13, "Ga": 0.18}, "charges_of_unlike_sites_e": {"Ag1": -0.15, "Ag2": -0.17, "Ag3": -0.12, "Ag4": -0.1}, "mean_basin_volumes_Å3": {"Ag": 17.7, "Ga": 16.0}}, "structure": {"cell": {"a": 14.661, "b": 3.051, "c": 10.505, "beta": 119.85}, "sites": [["Ag", "2a", 0, 0, 0], ["Ag", "4i", 0.1433, 0, 0.7556], ["Ag", "4i", 0.1686, 0, 0.5059], ["Ag", "4i", 0.4728, 0, 0.7471], ["Ga", "2d", 0, 0.5, 0.5], ["Ga", "4i", 0.1925, 0, 0.2519], ["Ga", "4i", 0.3356, 0, 0.0016]], "relaxed_in": "r²SCAN", "starting_structure": "a calculated one from the Alexandria database"}, "ground_state": {"method": "r²SCAN", "program": "our DFT code", "energy_above_hull_meV_per_atom": 40, "magnetic_order": "none"}, "run_times": {"this_property": ["Our DFT code, r²SCAN single point with Bader charges (12 atoms, 432 k-points): 19 s on 16 vCPUs (AMD EPYC)."]}}